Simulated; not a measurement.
{"material": "amorphous Y₂O₃", "defect": "F in place of O", "method": "These results are calculated by density functional theory, in the hybrid HSE06 unless a key names another functional. The film is modelled by 6 periodic cells, with no surface, which were chosen from 12 for a low energy and a wide gap. First the learned potential PET-MAD-S 1.6 quenched them from the melt at about 600 K/ps, with springs to keep hot anions from pairing. r²SCAN then aged each by keeping whichever of over 100 local disturbances lowered it, and r²SCAN+rVV10 relaxed it to zero stress. Plain r²SCAN then relaxed its atoms once more. Each site is a random O atom of a cell. The film only relaxes about the defect, and isn't melted or annealed with it, so an impurity that was there during growth may be bonded otherwise. Our plane-wave PAW DFT code relaxed each charge at fixed volume and spin, first in r²SCAN (500 eV) from distorted starts and from the neighbouring charges' structures, and then in HSE06 (450 eV) from the best of those, at the k-point (¼, ¼, ¼), with Γ too for the band edges. Spin–orbit coupling and zero-point motion are left out. Charged cells have Kumagai and Oba's correction, and vertical levels that of Gake et al., both in our own code, with the film's dielectric constants from perturbation theory in r²SCAN, at Γ in one to three of its cells.", "known_error": "In our tests, mostly on vacancies, H and main-group guests in oxides and nitrides, a site's thermodynamic level in HSE06 moved by 0.05 eV in VASP at the same structures (root mean square), by 0.2 in a cell four times as large, and by 0.2 with 60% more starts, which moved a mean of six sites by 0.1. Most hardly moved, and a few by 1 eV or more. Those starts moved HSE06's vertical levels by 0.4 eV, and formation energies in both HSE06 and r²SCAN by 0.2, apart from two sites in Si₃N₄. Where we compared them, HSE06's gaps of such cells lay from about 1.5 eV under measured ones (SiO₂ and AlN) to about 1 over (Nb₂O₅), so whether a level near an edge is in a real film's gap isn't settled.", "check_against_measurements": "In HSE06, eleven vertical levels in amorphous oxides were 0.9 eV from measured absorption, photoemission and detrapping energies (root mean square), which misses our bar of 0.6, though an absorption also has the attraction that these leave out. The error in a change was 1.2 eV, against 2.1 for predicting none. HSE06's thermodynamic levels in two silicate glasses failed against redox potentials in melts: under 80% of pairs were in order, and changes were worse than predicting none. A melt compensates each charge and these cells don't, and the errors follow the defect's charge, by about 1 eV for each unit.", "definitions": "A level is the Fermi level at which two relaxed charges are equal in energy, whatever barrier lies between them. A vertical level keeps the atoms of its first charge, and has no attraction between electron and hole. Each method's edges are its own highest filled and lowest empty levels of the same cell with nothing added. They can be tail states, and they and the film's own traps can lie on the miscoordinated atoms that a fast quench leaves. U is the level at which a charge gains an electron less that at which it loses one. It is given only at sites where every carrier is on or beside the defect, so its mean needn't be the difference of the mean levels. A carrier counts as spread if under about half of it lies in a sphere of 15 atoms' volume. So small a cell can't hold a shallow, hydrogen-like state. A state with no unpaired electron is spin-restricted. Each method has its own state of each charge, which is the lowest that it found, except that one with a spread carrier has to be 0.7 eV lower to count, and one with a carrier trapped elsewhere 0.5 eV. Charges that weren't tried can be lower, as the film itself can trap further carriers. A bond is any contact within 0.45 Å of the covalent radii's sum that no third atom bridges at over 80°. Formation energies have the Fermi level at the method's own valence edge, and exchange atoms with F₂ molecules and O₂ molecules. They leave out what the glass itself gained, where undoing the defect shows a gain. An atom's spin or share is that in its Voronoi cell.", "charges_tried": ["+1", "0", "−1"], "site": "4 of 6", "place_angstrom": [9.75, 0.49, 2.88], "bonds_of_the_O_that_was_there_in_r2scan": "Y at 2.24, Y at 2.29, Y at 2.32, Y at 2.41 Å", "the_host_cells_atoms_by_number_of_bonds_in_r2scan": {"O": {"3": 7, "4": 48, "5": 8}, "Y": {"5": 6, "6": 29, "7": 7}}, "structure_before_relaxing_made_from_the_r2scan_host": {"lattice_angstrom": [[11.594, -0.158, -0.03], [-0.158, 11.712, -0.091], [-0.03, -0.091, 11.628]], "positions_angstrom": {"O1": [4.39, 6.68, 3.9], "O2": [10.88, 5.79, 2.07], "O3": [1.93, 5.05, 7.48], "O4": [9.68, 0.1, 11.37], "O5": [0.72, 8.98, 9.62], "O6": [5.37, 1.79, 9.56], "O7": [0.29, 10.9, 3.52], "O8": [0.18, 8.76, 1.19], "O9": [7.73, 2.77, 11.01], "O10": [10.01, 2.57, 5.03], "O11": [1.14, 5.57, 4.32], "O12": [6.66, 1.87, 1.87], "O13": [0.48, 2.6, 2.66], "O14": [7.68, 0.02, 6.76], "O15": [8.54, 6.79, 9.41], "O16": [3.58, 3.66, 2.06], "O17": [2.38, 5.71, 10.26], "O18": [1.54, 11.53, 9.18], "O19": [6.56, 8.72, 9.88], "O20": [8.72, 8.84, 0.97], "O21": [1.76, 1.7, 5.58], "O22": [1.97, 10.77, 6.44], "O23": [4.76, 10.24, 6.23], "O24": [10.82, 11.15, 5.95], "O25": [6.28, 10.77, 0.53], "O26": [9.21, 3.2, 2.23], "O27": [9.63, 9.56, 9.36], "O28": [0.84, 0.33, 0.73], "O29": [6.23, 0.5, 4.26], "O30": [7.48, 0.05, 9.66], "O31": [5.68, 4.64, 11.5], "O32": [7.42, 6.74, 3.65], "O33": [5.56, 7.8, 0.81], "O34": [5.82, 6.02, 9.13], "O35": [4.19, 10.88, 9.27], "O36": [10.77, 8.25, 3.87], "O37": [3.43, 8.11, 9.63], "O38": [5.31, 9.52, 3.33], "O39": [3.22, 0.29, 3.03], "O40": [2.27, 8.83, 3.68], "O41": [8.28, 9.53, 3.79], "O42": [7.39, 3.72, 4.83], "O43": [11.19, 6.35, 10.61], "O44": [7.76, 6.03, 6.47], "O45": [10.81, 8.04, 6.69], "O46": [4.17, 4.03, 8.59], "O47": [10.67, 3.0, 10.52], "O48": [2.32, 2.97, 11.19], "O49": [10.62, 0.36, 8.65], "O50": [7.94, 8.93, 6.53], "O51": [10.19, 5.5, 5.2], "O52": [8.29, 3.45, 8.44], "O53": [8.42, 5.64, 0.22], "O54": [2.51, 6.45, 1.53], "O55": [10.79, 5.18, 8.13], "O56": [5.07, 7.06, 6.66], "O57": [4.27, 4.22, 5.29], "O58": [1.73, 2.42, 8.47], "O59": [4.15, 0.89, 0.37], "O60": [2.11, 7.94, 6.68], "O61": [3.02, 9.3, 0.65], "O62": [4.23, 1.31, 7.05], "Y63": [3.68, 6.21, 8.37], "Y64": [5.33, 0.02, 2.38], "Y65": [9.11, 1.6, 9.6], "Y66": [3.55, 0.23, 5.35], "Y67": [3.92, 8.02, 2.21], "Y68": [0.77, 7.26, 2.89], "Y69": [1.0, 4.16, 9.49], "Y70": [9.22, 10.59, 7.34], "Y71": [4.72, 9.48, 10.86], "Y72": [3.13, 3.23, 6.86], "Y73": [3.54, 4.79, 0.21], "Y74": [6.14, 3.82, 9.36], "Y75": [6.92, 7.51, 7.88], "Y76": [3.85, 8.34, 5.41], "Y77": [7.03, 8.42, 2.4], "Y78": [6.1, 5.54, 5.08], "Y79": [0.47, 6.19, 6.41], "Y80": [2.49, 9.68, 8.36], "Y81": [11.37, 10.82, 10.29], "Y82": [10.52, 1.73, 1.11], "Y83": [9.99, 10.01, 2.58], "Y84": [6.73, 6.69, 10.93], "Y85": [9.45, 4.77, 9.9], "Y86": [1.67, 7.62, 11.09], "Y87": [0.85, 0.73, 7.45], "Y88": [3.23, 1.34, 9.87], "Y89": [10.04, 7.06, 0.66], "Y90": [11.47, 1.03, 4.34], "Y91": [8.06, 10.09, 10.83], "Y92": [10.78, 4.19, 3.5], "Y93": [8.01, 1.88, 3.8], "Y94": [0.48, 9.55, 5.36], "Y95": [1.67, 10.49, 1.93], "Y96": [2.44, 1.93, 1.51], "Y97": [6.29, 1.05, 11.37], "Y98": [8.94, 4.13, 6.38], "Y99": [6.71, 10.37, 5.14], "Y100": [7.39, 3.91, 1.21], "Y101": [3.11, 4.91, 3.69], "Y102": [10.52, 7.62, 8.84], "Y103": [9.03, 7.47, 5.1], "Y104": [5.82, 0.15, 8.03], "F105": [9.75, 0.49, 2.88]}}, "gap_in_hse06_ev": 5.15, "gap_in_r2scan_ev": 4.18, "levels": [{"charges": "+1/0", "above_valence_edge_in_hse06_ev": 4.74, "below_conduction_edge_in_hse06_ev": 0.41, "above_valence_edge_in_r2scan_ev": 3.93, "notes_on_hse06": ["Here a carrier lies mainly on the film's atoms beyond the defect's first neighbours at charge 0, in a trap that the film has anyway or that the defect made."]}, {"charges": "0/−1", "above_valence_edge_in_hse06_ev": 4.75, "below_conduction_edge_in_hse06_ev": 0.4, "above_valence_edge_in_r2scan_ev": 3.99, "notes_on_hse06": ["Here a carrier lies mainly on the film's atoms beyond the defect's first neighbours at charge 0 and −1, in a trap that the film has anyway or that the defect made."]}], "states_in_hse06": [{"charge": "+1", "unpaired_electrons": 0, "lowest_of_the_charges_tried_at_fermi_levels": "below 4.74 eV", "formation_energy_in_hse06_ev": -4.05, "formation_energy_in_r2scan_ev": -3.29, "correction_included_in_hse06_ev": 0.1, "bonds_of_the_added_F": "Y at 2.35, Y at 2.44, Y at 2.54, Y at 2.58 Å", "unpaired_electrons_tried_in_either_method": [0], "starts": {"HSE06": 1, "r²SCAN": 11}, "largest_force_ev_per_angstrom": 0.027, "relaxed_positions_of_atoms_that_moved_over_0.15_angstrom": {"O46": [4.25, 4.09, 8.47], "Y82": [10.65, 1.87, 0.91], "Y83": [10.04, 9.86, 2.57]}}, {"charge": "0", "unpaired_electrons": 1, "carriers": "some trapped elsewhere in the film", "lowest_of_the_charges_tried_at_fermi_levels": "above 4.74 eV and below 4.75 eV", "formation_energy_in_hse06_ev": 0.69, "formation_energy_in_r2scan_ev": 0.64, "bonds_of_the_added_F": "Y at 2.36, Y at 2.44, Y at 2.48, Y at 2.61 Å", "atoms_with_most_spin": [{"atom": "Y100", "spin": 0.24, "from_the_added_atom_angstrom": 4.5, "bonds": "O at 2.19, O at 2.24, O at 2.24, O at 2.28, O at 2.29 Å"}, {"atom": "Y78", "spin": 0.14, "from_the_added_atom_angstrom": 6.6, "bonds": "O at 2.24, O at 2.27, O at 2.27, O at 2.28, O at 2.39, O at 2.55 Å"}], "other_minima": [{"uncorrected_energy_over_this_in_hse06_ev": 0.12, "unpaired_electrons": 1}], "unpaired_electrons_tried_in_either_method": [1], "starts": {"HSE06": 3, "r²SCAN": 16}, "largest_force_ev_per_angstrom": 0.008, "relaxed_positions_of_atoms_that_moved_over_0.15_angstrom": {"O1": [4.32, 6.8, 4.01], "O16": [3.36, 3.62, 2.08], "O32": [7.44, 6.93, 3.76], "O41": [8.3, 9.7, 3.7], "O42": [7.37, 3.72, 4.98], "Y82": [10.51, 1.88, 0.96], "Y83": [10.06, 9.88, 2.54], "Y93": [7.86, 2.01, 3.85]}}, {"charge": "−1", "unpaired_electrons": 0, "carriers": "some trapped elsewhere in the film", "lowest_of_the_charges_tried_at_fermi_levels": "above 4.75 eV", "formation_energy_in_hse06_ev": 5.44, "formation_energy_in_r2scan_ev": 4.63, "correction_included_in_hse06_ev": 0.2, "bonds_of_the_added_F": "Y at 2.44, Y at 2.46, Y at 2.59, Y at 2.60 Å", "trapped_pairs": [{"what": "a pair of electrons", "mainly_on": [{"atom": "Y100", "share": 0.16, "from_the_added_atom_angstrom": 4.6, "bonds": "O at 2.23, O at 2.24, O at 2.26, O at 2.27, O at 2.28 Å"}, {"atom": "Y73", "share": 0.14, "from_the_added_atom_angstrom": 7.6, "bonds": "O at 2.11, O at 2.21, O at 2.23, O at 2.29, O at 2.59 Å"}, {"atom": "Y67", "share": 0.11, "from_the_added_atom_angstrom": 6.9, "bonds": "O at 2.17, O at 2.22, O at 2.25, O at 2.26, O at 2.35, O at 2.69 Å"}, {"atom": "Y84", "share": 0.1, "from_the_added_atom_angstrom": 6.6, "bonds": "O at 2.11, O at 2.18, O at 2.26, O at 2.30, O at 2.40, O at 2.94 Å"}]}], "other_minima": [{"uncorrected_energy_over_this_in_hse06_ev": 0.11, "unpaired_electrons": 2}], "unpaired_electrons_tried_in_either_method": [0, 2], "starts": {"HSE06": 2, "r²SCAN": 27}, "largest_force_ev_per_angstrom": 0.014, "relaxed_positions_of_atoms_that_moved_over_0.15_angstrom": {"O1": [4.25, 6.68, 4.08], "O6": [5.27, 1.92, 9.31], "O7": [0.15, 10.92, 3.44], "O9": [8.21, 2.55, 11.4], "O12": [6.51, 2.03, 1.97], "O13": [0.21, 2.52, 2.53], "O16": [3.33, 3.56, 1.95], "O17": [2.56, 5.62, 10.22], "O25": [6.28, 11.11, 0.39], "O26": [9.0, 3.28, 2.45], "O28": [1.07, 0.09, 0.59], "O30": [7.49, 0.21, 9.61], "O31": [5.69, 3.76, 11.24], "O32": [7.38, 6.67, 4.06], "O33": [5.68, 8.31, 0.78], "O34": [5.73, 6.1, 9.44], "O38": [5.32, 9.24, 3.51], "O42": [7.29, 3.64, 5.21], "O44": [7.78, 5.97, 6.75], "O45": [10.94, 7.99, 6.73], "O46": [4.8, 4.49, 7.53], "O52": [8.31, 3.46, 8.59], "O56": [5.15, 7.24, 6.75], "O57": [4.24, 3.98, 4.93], "O58": [1.92, 2.41, 8.38], "O60": [2.27, 7.82, 6.85], "O62": [4.28, 1.33, 6.82], "Y63": [3.69, 6.35, 8.29], "Y64": [5.32, 0.21, 2.24], "Y67": [4.06, 7.83, 2.14], "Y72": [3.24, 3.25, 6.68], "Y73": [3.74, 4.66, 0.19], "Y74": [6.13, 3.95, 9.04], "Y77": [7.03, 8.15, 2.6], "Y78": [5.93, 5.43, 5.38], "Y82": [10.13, 2.07, 0.96], "Y83": [9.98, 9.8, 2.56], "Y84": [6.79, 6.91, 11.08], "Y91": [8.01, 10.25, 10.88], "Y93": [7.78, 2.02, 3.97], "Y96": [2.27, 1.85, 1.37], "Y97": [6.24, 1.41, 11.26], "Y100": [7.25, 4.05, 1.27], "Y101": [3.11, 4.93, 3.51], "Y103": [9.03, 7.41, 5.27], "F105": [9.53, 0.44, 2.88]}}]}